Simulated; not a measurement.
{"formula": "ScZr", "space_group": "Cmcm", "property": "relaxed structure and formation energy", "method": {"name": "r²SCAN", "program": "dft", "known_error": "On alloys and other crystals with few anions or none in our tests, it missed measured formation enthalpies by 0.05 eV per atom and volumes by 1.5% on average. Its competing phases and elements may have used any of our builds. Put on one zero, their energies agreed within 0.13 meV per atom in nine of ten, but about one magnetic run in fifty ended in another state."}, "notes": ["A learned potential took the relaxation's first steps, and DFT finished it. No distortion of lower symmetry was looked for, except any that an order of spins or orbitals brings, so the crystal may be unstable against one.", "The hull is built from a list of measured and predicted phases of these elements, in the same method. Most of those were relaxed by a learned potential and then loosely by DFT, which in a few left the potential's cell as it was.", "In our tests the cohesive energies of 22 transition metals missed by 0.4 eV per atom on average, and a compound carries its elements' errors in proportion.", "The states at the Fermi level are averaged over about 0.1 eV.", "The formation energy is relative to hcp Sc (ferromagnetic in r²SCAN, unlike the real metal; the moments lower that metal by about 40 meV per Sc atom) and ω-Zr (lower in r²SCAN than its usual form)."], "structure": {"cell": {"a": 3.194, "b": 11.817, "c": 5.049}, "sites": [["Sc", "4c", 0, 0.1786, 0.25], ["Zr", "4c", 0, 0.4466, 0.25]], "relaxed_in": "r²SCAN", "before_relaxation": {"source": "a calculated one from the Alexandria database", "space_group": "Cmcm", "cell": {"a": 3.186, "b": 11.752, "c": 5.066}, "sites": [["Sc", "4c", 0, 0.178, 0.25], ["Zr", "4c", 0, 0.4448, 0.25]]}}, "values": {"formation_energy_eV_per_atom": -0.002, "energy_above_hull_meV_per_atom": 9, "cohesive_energy_eV_per_atom": 4.86, "band_gap_eV": 0.0, "states_at_fermi_level_per_eV_per_atom": 0.91, "unenhanced_sommerfeld_coefficient_mJ_per_K2_per_mol_of_atoms": 2.15, "density_g_per_cm3": 4.75, "volume_Å3_per_atom": 23.82, "magnetic_order": "none", "dimensions_of_bonding": 3, "is_polar": false, "nearest_neighbours_Å": {"Zr–Zr": 2.82, "Sc–Zr": 3.17}, "neighbours": {"Sc": "7 Zr (3 at 3.17 and 4 at 3.33 Å) and 6 Sc (2 at 3.19 and 4 at 3.43 Å)", "Zr": "4 Zr (2 at 2.82 and 2 at 3.19 Å, the nearest two 127° apart) and 7 Sc (3 at 3.17 and 4 at 3.33 Å)"}, "lowest_mixture_of_other_formulas": [{"formula": "ScZr8", "space_group": "P6/mmm", "share_of_atoms": 0.562, "formation_energy_eV_per_atom": -0.02, "structure_is_by_analogy": true}, {"formula": "Sc", "share_of_atoms": 0.438}], "energy_above_that_mixture_meV_per_atom": 9}, "notes_on_the_results": {"notes": ["Another structure of this formula, one from OQMD in space group C2/m, lies 5 meV per atom above the crystal, which counts as a tie, and has nearly the same volume.", "No lower state came from starting with parallel or opposed spins."]}, "run_times": {"relaxation_and_ground_state": ["The learned potential PET-MAD, first guess at the structure, which DFT may not use (4 atoms): 13 s on 4 vCPUs (AMD EPYC).", "r²SCAN single point, 15 runs: from 6 s (4 atoms, 384 k-points, light settings) to 28 s (8 atoms, 200 k-points, spin-polarised, light settings) on 4 vCPUs (Intel Xeon), summing to 3.7 min.", "r²SCAN single point, 2 runs (8 atoms, spin-polarised, light settings): 12 s (200 k-points) and 16 s (192 k-points) on 16 vCPUs (Intel Xeon).", "r²SCAN relaxation (4 atoms, 384 k-points, 6 steps): 15 s on 4 vCPUs (Intel Xeon).", "r²SCAN relaxation (4 atoms, 2,352 k-points, 5 steps): 21 s on 16 vCPUs (Intel Xeon).", "r²SCAN single point with band energies (4 atoms, 480 k-points, bands at 418 k-points): 16 s on 4 vCPUs (Intel Xeon).", "Together these used 31 vCPU-minutes."]}}